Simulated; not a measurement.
{"formula": "Mg2PdPt9", "space_group": "P4/mmm", "property": "optical response and colour of a metal", "method": {"name": "r²SCAN", "program": "dft", "known_error": "In our tests on 21 metals, its reflectance near 633 nm missed the measured one by 4 percentage points in the median, but by 19 to 28 in copper, TiN and AuAl₂, and in an earlier test by 38 in VN."}, "notes": ["The spectrum is that of independent particles, without local fields or spin–orbit coupling. The free electrons' damping isn't calculated, but taken as 0.1 eV. The transitions between bands are smeared by 0.1 eV, and their lifetimes, which would smooth peaks and dips, are left out.", "A reflectance is a flat surface's at normal incidence, and the colour is that of its mirror reflection in daylight. They and ε are means over polarisations. The film is free-standing and has that mean ε, and the sunlight is AM1.5G. The sphere is far smaller than the wavelength, and a value for a range is a mean over photon energy.", "The lowest plasmon is taken as the first energy at which ε₁ rises through zero with an ε₂ under 2, or under 5 if that zero is sharp. The strongest peak of energy loss can lie far higher. Over 8 eV ε₁ often grazes zero, so the plasmon can be many eV wide, and another zero could have counted. Its energy hasn't been tested against measurement."], "structure": {"cell": {"a": 3.924, "c": 11.803}, "sites": [["Mg", "2g", 0, 0, 0.3338], ["Pd", "1a", 0, 0, 0], ["Pt", "1c", 0.5, 0.5, 0], ["Pt", "2e", 0, 0.5, 0.5], ["Pt", "2h", 0.5, 0.5, 0.3343], ["Pt", "4i", 0, 0.5, 0.1682]], "relaxed_in": "r²SCAN", "starting_structure": "a calculated one from the Alexandria database"}, "values": {"unscreened_plasma_energy_of_free_electrons_eV": 4.73, "least_unscreened_plasma_energy_over_polarisations_eV": 4.32, "polarisation_of_plasmon_and_onset": "across c", "lowest_plasmon_eV": 21.19, "interband_onset_eV": null, "reflectance_percent": {"450 nm": 63, "550 nm": 71, "633 nm": 72, "650 nm": 72}, "permittivity_at_633_nm": {"ε1": -16, "ε2": 23}, "interband_ε2": {"0.5 eV": 133, "0.75 eV": 97, "1 eV": 66, "1.25 eV": 46, "1.5 eV": 32, "2 eV": 22, "3 eV": 12, "5 eV": 4.5}, "plasmonic_quality_−ε1/ε2_at_633_nm": 0.73, "colour_CIELAB": {"L*": 87, "a*": -2, "b*": 6, "C*": 6}, "sunlight_absorbed_by_an_opaque_piece_percent": 26, "daylight_through_a_10_nm_film_percent": 19, "width_of_hyperbolic_range_eV": 0.0, "absorption_of_a_small_sphere_in_water_um2_per_um3": {"400 to 700 nm": 15, "700 to 1350 nm": 2.6}, "mean_interband_ε2_from_800_to_2500_nm": 70}, "ground_state": {"method": "r²SCAN", "program": "dft", "energy_above_hull_meV_per_atom": 0, "magnetic_order": "none"}, "notes_on_the_results": {"notes": ["The free electrons' plasma energy is 4.73 eV (4.9 across c and 4.3 along c). The plasmon is given for light polarised across c, where the crystal conducts best. That polarisation's ε₁ first rises through zero at 5.89 eV, but with an ε₂ of 4.3 that is too damped to count as a plasmon. With such a loss a zero counts only if its width is under a fifth of its energy, and this one's width is 3.36 eV. The lowest zero that is sharp, or has little loss, is the plasmon at 21.19 eV.", "For light polarised across c, the ε₂ of the transitions between bands is already over 1 at 0.3 eV, the lowest energy that is looked at, so no onset is given. A clear window, in which it stays under 1 just above the plasmon, is looked for only where the plasmon lies under 5 eV.", "Between 0.5 and 5 eV, a small sphere of it in water absorbs with its most prominent peak at 4.96 eV, where its cross-section for each volume is 107 μm² per μm³ and ε is −2.6 + 4.8i for the polarisation that absorbs most. The sphere's plasmon needs ε₁ near −3.5 and a small ε₂.", "From 5.89 eV to 6.10 eV, ε₁ is negative for one polarisation and positive for another, and that is the widest of several such stretches. But to count as hyperbolic it has to be larger in size than ε₂ in both, and no such range is 0.05 eV wide. Within that stretch it comes nearest at 6.04 eV, where ε is 0.10 + 4.7i across c and −0.09 + 4.7i along c."]}, "run_times": {"this_property": ["r²SCAN single point with independent-particle optics (12 atoms, 324 k-points, 162-point k-mesh for the optics, 208 bands, k·p interpolation between the k-points): 3.2 min on 4 vCPUs (AMD EPYC)."]}}